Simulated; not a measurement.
{"formula": "MgB2", "space_group": "P6/mmm", "property": "the optical frequencies, with the atoms that move in each", "method": {"name": "lattice dynamics at Γ, starting from the crystal as relaxed in vdW-DF-cx", "program": "VASP 6.6.1", "run_in": "vdW-DF-cx", "as_run": ["VASP calculated the vibrations at Γ from displacements in vdW-DF-cx, for the relaxed crystal."], "in_general": "The harmonic frequencies at the zone centre of the primitive cell are calculated in the ground state's own method and magnetic order, for a metal or an insulator. They leave out the longitudinal shift, anharmonicity and the rest of the zone, so they can't show that a crystal is stable. Against 15 or more crystals' measurements, r²SCAN's and HSE06's highest frequency was typically 2 or 3% off, more if soft. Our DFT code gives the force constants, or VASP the forces on displaced atoms, from which our own scripts take them. The scripts impose the crystal's symmetry and the acoustic sum rule, and find the modes."}, "notes": ["VASP calculated the vibrations at Γ from displacements in vdW-DF-cx, for the relaxed crystal."], "structure": {"cell": {"a": 3.081, "c": 3.51}, "sites": [["Mg", "1a", 0, 0, 0], ["B", "2d", "1/3", "2/3", 0.5]], "relaxed_in": "vdW-DF-cx", "starting_structure": "a measured one from the Crystallography Open Database"}, "values": {"lowest_optical_vibration_at_Γ_in_cm⁻¹": 337, "highest_vibration_at_Γ_without_the_longitudinal_shift_in_cm⁻¹": 679}, "notes_on_the_results": {"notes": ["Optical vibrations at Γ in cm⁻¹, each with the element that has the largest share of its kinetic energy: 337 (×2, 53% B), 406 (53% B), 550 (×2, 100% B), 679 (100% B).", "Each element's frequency in cm⁻¹, if one of its atoms moved in every primitive cell, all in step, with the other atoms held, as a root mean square over sites and directions: Mg 248 and B 461. That leaves out the forces between an atom and its own copies, the nearest 3.1 Å away, so an atom that moved alone could be far faster. The root mean square of all the frequencies at Γ, with the three acoustic ones as zero, is 403 cm⁻¹."]}, "run_times": {"this_calculation": ["VASP, vdW-DF-cx forces in one displaced cell for Γ phonons, 4 runs (3 atoms, 8,379 k-points): 42 s to 1.8 min each on 16 vCPUs, summing to 4.6 min."]}}